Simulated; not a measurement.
{"formula": "Ga7AlAs8", "space_group": "F-43m", "property": "phonon-limited carrier mobility", "of": {"carriers": "electrons"}, "method": {"name": "Iterated Boltzmann equation with all phonons and electron–phonon matrix elements in PBEsol at the structure given, dipoles and quadrupoles included, on bands that our own script fitted to HSE06's, without spin–orbit coupling", "program": "ABINIT 10.8.3, and our DFT code for HSE06's bands", "known_error": "It leaves out defects, dopants and two-phonon scattering, and in our tests on ten mobilities it gave 0.7 to 3.2 times the measured value, and typically 1.7 times."}, "notes": ["The mobility is the ordered model's. Order can split the bands' edges, and scattering by disorder is left out, so the disordered alloy's may be several times lower."], "caution": "Some of these results are doubtful; see the notes after them.", "structure": {"cell": {"a": 11.337}, "sites": [["Ga", "4a", 0, 0, 0], ["Ga", "24g", 0.0002, 0.25, 0.25], ["Al", "4b", 0.5, 0.5, 0.5], ["As", "16e", 0.3751, 0.3751, 0.3751], ["As", "16e", 0.875, 0.875, 0.875]], "relaxed_in": "r²SCAN", "starting_structure": "an ordered model of a disordered alloy, made by putting other elements into a structure from the Materials Project or the Crystallography Open Database and relaxing it with the learned potential PET-OMat"}, "values": {"drift_mobility_300K_cm2_per_V_s": 8700, "weighted_mobility_300K_cm2_per_V_s": 170, "diffusion_coefficient_300K_cm2_per_s": 220, "momentum_relaxation_time_300K_fs": 390, "acoustic_branches_share_of_resistance_to_nearest_5_percent": 10, "conductivity_mass_300K_in_electron_masses": 0.079, "density_of_states_mass_of_all_valleys_300K_in_electron_masses": 0.072, "effective_density_of_states_300K_1e19_per_cm3": 0.049, "modelled_seebeck_coefficient_at_1e18_per_cm3_300K_microvolt_per_K": -140, "modelled_highest_power_factor_300K_microwatt_per_cm_K2": 23, "electronic_permittivity": 10.9, "static_permittivity": 12.9, "highest_phonon_energy_meV": 45}, "ground_state": {"method": "r²SCAN", "program": "our DFT code", "energy_above_hull_meV_per_atom": 1, "magnetic_order": "none"}, "notes_on_the_results": {"notes": ["The electrons lie in one valley at Γ.", "The permittivities are PBEsol's, with its gap widened by 0.94 eV, as much as HSE06 widens it between PBEsol's edges. 1/ε∞ − 1/ε₀, together with the polar phonons' energy, sets how strongly those of long wavelength scatter. At shorter wavelengths the scattering keeps more of PBEsol's own screening.", "The Seebeck coefficient and the power factor are from a model with these carriers alone, in which the conductivity is a power of the energy, fitted to the Boltzmann equation's solution. The power factor is the highest within the doping that the model covers, at about 7 × 10¹⁷ per cm³. The model leaves out scattering by dopants, screening by their carriers, and phonon drag. In our tests on 19 samples of seven crystals, within the doping that it covers, the model gave 0.3 to 1.4 times the measured Seebeck coefficients, and typically 0.8 times. It gave 1.2 to 6 times four measured power factors.", "With PBEsol's own bands (conductivity mass 0.041 mₑ) and electronic permittivity (13.8), the mobility would be about 3.6 times as high. With a third as many wavevectors for the carriers, the mobility is 11% higher, so a finer mesh would probably lower it further.", "PBEsol's direct gap at the edge is only 0.52 eV, so it mixes the valence and conduction states too much, which tends to make the mobility too high.", "The remaining notes are on the crystal's structure and ground state.", "At its size, the gap in r²SCAN is typically 20 to 40% too narrow, by our tests, and can be under half the real one."]}, "run_times": {"this_property": ["ABINIT, PBEsol search for band valleys with its ground state (16 atoms): 34 min on 32 vCPUs (AMD EPYC).", "ABINIT, PBEsol DFPT electron–phonon coupling with its ground state and iterative Boltzmann mobilities (16 atoms, 2×2×2 q-mesh, k-meshes up to 92×92×92 near the band edge): 4.8 h on 60 vCPUs (AMD EPYC)."]}}